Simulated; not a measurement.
{"formula": "SrPd2P4", "space_group": "Fddd", "property": "optical response and colour of a metal", "method": {"name": "r²SCAN", "program": "dft", "known_error": "In our tests on 21 metals, its reflectance near 633 nm missed the measured one by 4 percentage points in the median, but by 19 to 28 in copper, TiN and AuAl₂, and in an earlier test by 38 in VN."}, "notes": ["The spectrum is that of independent particles, without local fields or spin–orbit coupling. The free electrons' damping isn't calculated, but taken as 0.1 eV. The transitions between bands are smeared by 0.1 eV, and their lifetimes, which would smooth peaks and dips, are left out.", "A reflectance is a flat surface's at normal incidence, and the colour is that of its mirror reflection in daylight. They and ε are means over polarisations. The film is free-standing and has that mean ε, and the sunlight is AM1.5G. The sphere is far smaller than the wavelength, and a value for a range is a mean over photon energy. The dip is the lowest clear local minimum from 390 to 750 nm, and its place is only rough.", "The lowest plasmon is taken as the first energy at which ε₁ rises through zero with an ε₂ under 2, or under 5 if that zero is sharp. The strongest peak of energy loss can lie far higher. Over 8 eV ε₁ often grazes zero, so the plasmon can be many eV wide, and another zero could have counted. Its energy hasn't been tested against measurement."], "structure": {"origin_choice": 2, "cell": {"a": 5.365, "b": 9.989, "c": 19.783}, "sites": [["Sr", "8a", 0.125, 0.125, 0.125], ["Pd", "16g", 0.125, 0.125, 0.5073], ["P", "32h", 0.0554, 0.3217, 0.5725]], "relaxed_in": "r²SCAN", "starting_structure": "a guess, made by putting other elements into another crystal's structure, and relaxing or resizing it with learned potentials"}, "values": {"unscreened_plasma_energy_of_free_electrons_eV": 3.24, "least_unscreened_plasma_energy_over_polarisations_eV": 2.81, "polarisation_of_plasmon_and_onset": "along b", "lowest_plasmon_eV": 16.58, "interband_onset_eV": null, "reflectance_percent": {"450 nm": 37, "550 nm": 41, "633 nm": 38, "650 nm": 38}, "permittivity_at_633_nm": {"ε1": 5.9, "ε2": 11}, "dip_in_reflectance": {"wavelength_nm": 390, "reflectance_percent": 35}, "interband_ε2": {"0.5 eV": 27, "0.75 eV": 19, "1 eV": 19, "1.25 eV": 14, "1.5 eV": 12, "2 eV": 11, "3 eV": 9.5, "5 eV": 7.6}, "colour_CIELAB": {"L*": 70, "a*": -3, "b*": 4, "C*": 5}, "sunlight_absorbed_by_an_opaque_piece_percent": 56, "daylight_through_a_10_nm_film_percent": 35, "width_of_hyperbolic_range_eV": 0.0, "absorption_of_a_small_sphere_in_water_um2_per_um3": {"400 to 700 nm": 16, "700 to 1350 nm": 8.5}, "mean_interband_ε2_from_800_to_2500_nm": 17}, "ground_state": {"method": "r²SCAN", "program": "dft", "energy_above_hull_meV_per_atom": 39, "magnetic_order": "none"}, "notes_on_the_results": {"notes": ["The free electrons' plasma energy is 3.24 eV (3.3 along a, 3.5 along b and 2.8 along c). The plasmon is given for light polarised along b, where the crystal conducts best. That polarisation's ε₁ first rises through zero at 1.30 eV, but with an ε₂ of 8.0 that is too damped to count as a plasmon. The lowest zero that is sharp, or has little loss, is the plasmon at 16.58 eV.", "Up to 8 eV, the mean ε₂ of the transitions between bands has a local peak of 11 at 4.1 eV. For light polarised along b, the ε₂ of the transitions between bands is already over 1 at 0.3 eV, the lowest energy that is looked at, so no onset is given. A clear window, in which it stays under 1 just above the plasmon, is looked for only where the plasmon lies under 5 eV.", "At 633 nm, depending on the polarisation, it reflects 42% along a, 37% along b and 36% along c, a contrast of 5 points by the unrounded values.", "The absorption of a small sphere of it in water has no strong, clear peak between 0.5 and 5 eV, but rises to 56 μm² per μm³ by 5 eV. The sphere's plasmon needs ε₁ near −3.5 and a small ε₂.", "From 4.25 eV to 6.68 eV, ε₁ is negative for one polarisation and positive for another, and that is the widest of several such stretches. But to count as hyperbolic it has to be larger in size than ε₂ in both, and no such range is 0.05 eV wide. Within that stretch it comes nearest at 4.96 eV, where ε is 0.44 + 7.8i along a, 1.6 + 6.9i along b and −2.1 + 8.7i along c."]}, "run_times": {"this_property": ["r²SCAN single point with independent-particle optics (14 atoms, 320 k-points, 160-point k-mesh for the optics, 175 bands, k·p interpolation between the k-points): 49 s on 16 vCPUs (AMD EPYC)."]}}